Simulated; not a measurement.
{"formula": "Cu3Au2Ge", "space_group": "Cmmm", "property": "electric field gradients and quadrupole couplings", "method": {"name": "r²SCAN", "program": "dft", "known_error": "In our tests on 74 crystals, 83 quadrupole couplings of various elements lay typically 10% from the measured ones, and within 25% four times in five, though small ones can be far off."}, "notes": ["Spin–orbit coupling is left out, which can move the gradients at and beside Au. In our tests it moved some heavy elements' by next to nothing, and Bi's in Bi₂Se₃ by over half."], "caution": "Some of these results are doubtful; see the notes after them.", "structure": {"cell": {"a": 4, "b": 12.064, "c": 7.138}, "sites": [["Cu", "4k", 0, 0, 0.2487], ["Cu", "8n", 0, 0.3265, 0.2621], ["Au", "2b", 0.5, 0, 0], ["Au", "2c", 0.5, 0, 0.5], ["Au", "4i", 0, 0.1665, 0], ["Ge", "4j", 0, 0.1582, 0.5]], "relaxed_in": "r²SCAN", "starting_structure": "a calculated one from the Alexandria database"}, "values": {"sites": null}, "ground_state": {"method": "r²SCAN", "program": "dft", "energy_above_hull_meV_per_atom": 74, "magnetic_order": "none"}, "notes_on_the_results": {"notes": ["The gradients are for atoms at rest. Vzz is the tensor's principal value of largest size, in 10²¹ V/m², and η its asymmetry. C_Q is the size of eQVzz/h, for ¹⁹⁷Au, which has spin 3/2 and Q = +547 mb (Stone, IAEA, INDC(NDS)-0833, 2021). A site's number counts its element's sites in the structure's order. None is given as a value, since a gradient at Au didn't settle.", "At Au1, Vzz = +11.3 along c and η = 0.61, so ¹⁹⁷Au has C_Q = 149 MHz and its NQR line at 79.2 MHz. A coarser mesh of k-points changes it by 7%.", "The gradient at Au2 didn't settle, since its Vzz of about −1.92 changes by 1.27 on a coarser mesh of k-points.", "At Au3, Vzz = +11.3 along c and η = 0.36, so ¹⁹⁷Au has C_Q = 150 MHz and its NQR line at 76.4 MHz.", "By Löwdin's projections, Au1's d orbitals hold 9.75 electrons, and dxy + dx²−y² − (dxz + dyz)/2 − dz² is −0.01, with z along the axis of Vzz; Au3's d orbitals hold 9.75 electrons, and dxy + dx²−y² − (dxz + dyz)/2 − dz² is −0.01, with z along the axis of Vzz. These counts move charge from anions to cations, so they compare only between sites with like neighbours, and to about 0.03 electron. A positive imbalance makes Vzz more positive, but uneven p orbitals, which aren't counted, often outweigh it.", "Vzz at other sites: Cu1 +1.54 (with η = 0.80, so of unsure sign), Cu2 −1.50, Ge −2.89.", "At another element's site that isn't called unsure, a coarser mesh of k-points may change the gradient by up to a quarter, or by 0.04 × 10²¹ V/m² where it is small.", "The remaining notes are on the crystal's structure and ground state.", "The crystal's relaxation began in space group C2/m with 12 atoms in the primitive cell, and ended within 0.03 Å of the higher symmetry of space group Cmmm."]}, "run_times": {"this_property": ["r²SCAN single point with electric field gradients, 2 runs (12 atoms, 800 eV cutoff): 2.1 min (1,080 k-points) and 2.3 min (540 k-points) on 16 vCPUs (Intel Xeon).", "r²SCAN single point (12 atoms, 480 k-points): 45 s on 16 vCPUs (Intel Xeon).", "Together these used 83 vCPU-minutes."]}}